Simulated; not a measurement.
{"formula": "In2W3O12", "space_group": "Pbcn", "property": "spin–orbit splittings at the band edges", "method": {"name": "r²SCAN with spin–orbit coupling", "program": "dft", "known_error": "In our tests on 11 semiconductors with no atom heavier than tellurium, r²SCAN's split-off energies were typically 5% under the measured ones (in Carrier and Wei, arXiv:cond-mat/0403409), while its gaps are usually too narrow, and its spin splittings have had only one test against measurement (Sakano et al., arXiv:1205.3005)."}, "notes": ["The bands, and so the gap, were made self-consistent with spin–orbit coupling, with no atom moved.", "The crystal has an inversion, which with time reversal keeps every level twofold, so no band's spins are split.", "Coordinates of k are in the reciprocal axes of the conventional cell.", "The remaining notes are on the crystal's structure and ground state.", "In a wide-gap oxide of Ti, V, Nb, Ta, Mo or W, the gap in r²SCAN is typically 0 to 15% below the measured edge of absorption, by our tests."], "structure": {"cell": {"a": 13.412, "b": 9.7, "c": 9.796}, "sites": [["In", "8d", 0.1191, 0.2508, 0.0362], ["W", "4c", 0, 0.5243, 0.25], ["W", "8d", 0.1453, 0.1012, 0.3791], ["O", "8d", 0.0282, 0.175, 0.4184], ["O", "8d", 0.0574, 0.3718, 0.876], ["O", "8d", 0.0924, 0.4181, 0.1742], ["O", "8d", 0.1402, 0.0798, 0.9039], ["O", "8d", 0.1736, 0.1334, 0.2049], ["O", "8d", 0.2372, 0.1749, 0.4866]], "relaxed_in": "r²SCAN", "starting_structure": "a calculated one from the Materials Project"}, "values": {"r²SCAN_gap_without_the_coupling_eV": 5.07, "r²SCAN_gap_with_the_coupling_eV": 5.04, "valence_top_at": "Γ", "conduction_bottom_at": "near k = (0.04, 0.42, 0.04)", "valence_spin_splitting_meV": 0, "valence_spin_splitting_coefficient_α_eV_Å": 0, "conduction_spin_splitting_meV": 0, "conduction_spin_splitting_coefficient_α_eV_Å": 0}, "ground_state": {"method": "r²SCAN", "program": "dft", "energy_above_hull_meV_per_atom": 9, "magnetic_order": "none"}, "notes_on_the_results": {"notes": ["Without the coupling, neither edge is a threefold level that lies clear of the other bands, so no split-off energy is given."]}, "run_times": {"this_property": ["r²SCAN+SOC single point with band energies (68 atoms, 8 k-points, with a search for the band edges over many further k-points): 88 s on 16 vCPUs (AMD EPYC)."]}}